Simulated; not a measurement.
{"material": "amorphous Nb₀.₉Nd₀.₁O₂.₄ on 4H-SiC", "family": "amorphous insulators on GaN and silicon carbide", "design": {"channel": "4H-SiC", "host": "Nb", "guest": "Nd", "share": 0.1, "nitrogen": 0}, "what": "one cell of amorphous Nb₀.₉Nd₀.₁O₂.₄", "formula": "Nb27Nd3O72", "method": "Quenched from the melt with the learned potential PET-MAD, which also gave the vibrations, and relaxed with its cell in r²SCAN (our DFT code). The gap with vibrations is from one snapshot, so its difference from the gap at rest is noisy. A gap is at Γ. It passes over one filled level for every 20 anions, and up to as many empty ones that are spread over fewer than ten atoms. Our DFT code is version 0.2.0, and VASP is version 6.6.1, in our patched build r10. PET-MAD gives forces in two ways, as the gradient of its energy and by a quicker direct prediction, which needn't agree with it. This cell was quenched with the gradient, and the glasses in the method's own check against measurements with the direct forces. The optical permittivity is from r²SCAN in VASP.", "check_against_measurements": {"summary": "Barriers for holes were compared with 18 photoemission values from three groups, mostly of simple oxides on GaN. A change of insulator within one group's values was 0.63 eV off, against 1.03 eV for predicting no change, but among the metal oxides alone it was hardly better than predicting no change. Barriers for electrons failed the same check (1.6 eV off, no better than no change), and oxynitrides, the interface's own dipole and the other properties are unchecked.", "properties": {"barrier for holes": {"bar": "missed, with an error in a change of 0.63 eV, where 0.5 was allowed and predicting no change gives 1.03", "least_change_taken_as_resolved": "0.65 eV"}}, "failed": {"barrier for electrons": "an error in a change of 1.63 eV, against a bar of 0.50 and 1.60 for predicting no change"}}, "known_limit": "Against 12 measured cases on GaN and SiC, ten of this method's conduction edges were within about 0.8 eV, as often high as low. MgO's was about 3 eV too low, and that of an oxide of Al and Ti 1.5 eV too high. So a change in the barrier for electrons between insulators was no better than predicting none. Where our DFT code holds a lanthanide's 4f shell in the core, it uses pslibrary's PAW files with an added f projector. That projector was set by agreement with VASP, so a repeat in VASP isn't wholly independent.", "caveats": ["The learned potential treated Nd as La. DFT has Nd with its 4f shell in the core, so the edges leave out any 4f levels.", "By our own rule, a cell is partly crystallised if its cations' strongest Bragg peak is over half a perfect crystal's. Glassy ones have 0.15 to 0.4 of it, and some lie between.", "The hybrid's gaps of these glasses can miss those of real films by about 2 eV either way. Silica's is 9.9 eV against a measured 8.9 (Afanas'ev and Stesmans, 2000), and MgO's barriers on GaN are 2.3 eV for holes and 0.1 for electrons, against a measured 1.2 and 2.8 (Supardan and colleagues, 2019)."], "quench_ps": 13.8, "partly_crystallised": false, "density_g_cm3": 4.406, "optical_permittivity_zz": 4.388, "gap_ev": {"r2scan": 3.443, "hse06": 4.461, "dielectric_dependent_pbe0": 5.023, "dielectric_dependent_pbe0_with_vibrations": 4.632}, "cations": {"Nb": {"anions_around": 5.556, "median_bond_angstrom": 1.939}, "Nd": {"anions_around": 7.0, "median_bond_angstrom": 2.385}}, "largest_force_left_ev_angstrom": 0.039, "structure_from_learned_potential": {"lattice_angstrom": [[11.655, 0.0, 0.0], [0.0, 11.655, 0.0], [0.0, 0.0, 11.655]], "sites_fractional": [["O", 0.2281, 0.4176, 0.5137], ["Nb", 0.7947, 0.9816, 0.8989], ["Nb", 0.1098, 0.1862, 0.1382], ["Nb", 0.9217, 0.4077, 0.2732], ["O", 0.6829, 0.4139, 0.9895], ["O", 0.2802, 0.932, 0.4771], ["O", 0.2526, 0.2322, 0.0909], ["Nb", 0.9147, 0.9603, 0.5357], ["Nb", 0.3085, 0.0562, 0.5988], ["O", 0.3621, 0.4577, 0.2299], ["O", 0.1943, 0.2445, 0.3169], ["O", 0.6156, 0.3163, 0.304], ["Nb", 0.0097, 0.6306, 0.6279], ["Nb", 0.7597, 0.2918, 0.0379], ["O", 0.0028, 0.4808, 0.6567], ["O", 0.4314, 0.9152, 0.8761], ["O", 0.7056, 0.7299, 0.4218], ["O", 0.785, 0.1581, 0.9326], ["Nb", 0.7417, 0.5637, 0.4827], ["O", 0.4741, 0.9329, 0.6589], ["Nb", 0.9633, 0.6696, 0.1028], ["Nb", 0.669, 0.8768, 0.4075], ["O", 0.9479, 0.1071, 0.5531], ["O", 0.4941, 0.1244, 0.9476], ["O", 0.2528, 0.7545, 0.8886], ["O", 0.0487, 0.6244, 0.9773], ["O", 0.0555, 0.6944, 0.7738], ["O", 0.7532, 0.9633, 0.0534], ["O", 0.5561, 0.5154, 0.1469], ["Nb", 0.5179, 0.0635, 0.8049], ["O", 0.4957, 0.5326, 0.9311], ["O", 0.3444, 0.6374, 0.1116], ["Nb", 0.3564, 0.802, 0.4354], ["O", 0.4626, 0.6962, 0.7776], ["O", 0.5056, 0.8524, 0.4131], ["O", 0.4206, 0.1204, 0.4894], ["O", 0.2278, 0.5567, 0.7287], ["Nb", 0.2617, 0.375, 0.3556], ["O", 0.0715, 0.2607, 0.7828], ["O", 0.9302, 0.0526, 0.8122], ["O", 0.6413, 0.6214, 0.6204], ["O", 0.844, 0.2678, 0.721], ["Nb", 0.4018, 0.476, 0.0434], ["O", 0.3255, 0.6217, 0.4095], ["O", 0.9478, 0.8314, 0.1356], ["O", 0.5319, 0.9727, 0.1411], ["Nb", 0.5284, 0.4444, 0.2965], ["O", 0.1897, 0.1474, 0.5821], ["O", 0.7486, 0.8985, 0.2709], ["Nb", 0.1817, 0.6155, 0.8724], ["O", 0.3157, 0.0212, 0.0766], ["O", 0.258, 0.4977, 0.9587], ["Nd", 0.4019, 0.8366, 0.0657], ["O", 0.969, 0.3458, 0.4057], ["O", 0.1245, 0.6951, 0.1856], ["O", 0.6173, 0.1733, 0.7401], ["O", 0.0402, 0.1479, 0.9987], ["O", 0.8696, 0.6483, 0.5463], ["O", 0.9039, 0.3351, 0.9647], ["Nb", 0.9382, 0.9613, 0.2343], ["O", 0.3838, 0.1215, 0.73], ["O", 0.987, 0.8658, 0.6372], ["O", 0.9613, 0.9131, 0.3879], ["O", 0.3127, 0.79, 0.278], ["O", 0.6812, 0.6171, 0.854], ["Nb", 0.5319, 0.1915, 0.3988], ["Nb", 0.5658, 0.5717, 0.7437], ["Nb", 0.6962, 0.2984, 0.6625], ["O", 0.6602, 0.9632, 0.8177], ["O", 0.9661, 0.5512, 0.2061], ["O", 0.1651, 0.4944, 0.297], ["Nb", 0.6696, 0.036, 0.1764], ["O", 0.6123, 0.4087, 0.7411], ["O", 0.6301, 0.2349, 0.5219], ["Nb", 0.2523, 0.6292, 0.2443], ["O", 0.8079, 0.333, 0.1882], ["Nb", 0.6526, 0.5993, 0.0125], ["O", 0.0296, 0.3155, 0.1745], ["O", 0.0772, 0.0388, 0.2132], ["Nb", 0.4024, 0.1509, 0.092], ["O", 0.2465, 0.9275, 0.7071], ["O", 0.8065, 0.6354, 0.0644], ["Nb", 0.9488, 0.2156, 0.8635], ["O", 0.6227, 0.0623, 0.3472], ["O", 0.8862, 0.8538, 0.8921], ["O", 0.6505, 0.1804, 0.1134], ["O", 0.4413, 0.1679, 0.2438], ["O", 0.4344, 0.3244, 0.0424], ["O", 0.4302, 0.5178, 0.6312], ["Nd", 0.0395, 0.293, 0.5875], ["O", 0.7559, 0.425, 0.5614], ["O", 0.8058, 0.5077, 0.3487], ["O", 0.7513, 0.9426, 0.5323], ["Nb", 0.2933, 0.5629, 0.5749], ["Nd", 0.0656, 0.8959, 0.8169], ["Nb", 0.3853, 0.8353, 0.7428], ["O", 0.583, 0.5411, 0.4055], ["O", 0.4246, 0.343, 0.3982], ["O", 0.1325, 0.646, 0.5335], ["O", 0.5787, 0.7298, 0.0452], ["O", 0.3423, 0.735, 0.5906], ["O", 0.8481, 0.0862, 0.2176]]}, "structure_after_r2scan": {"lattice_angstrom": [[11.604, 0.122, -0.048], [0.122, 11.281, -0.103], [-0.048, -0.103, 11.786]], "sites_fractional": [["O", 0.2198, 0.4191, 0.5169], ["Nb", 0.7921, 0.9732, 0.9015], ["Nb", 0.1374, 0.1412, 0.1006], ["Nb", 0.9766, 0.3883, 0.2662], ["O", 0.6964, 0.4111, 0.0103], ["O", 0.2791, 0.9382, 0.4773], ["O", 0.2597, 0.2439, 0.0757], ["Nb", 0.9057, 0.9757, 0.549], ["Nb", 0.308, 0.0671, 0.5988], ["O", 0.3543, 0.4627, 0.2305], ["O", 0.2211, 0.2317, 0.3297], ["O", 0.6162, 0.3167, 0.2983], ["Nb", 0.0093, 0.6529, 0.6362], ["Nb", 0.7762, 0.2865, 0.0612], ["O", 0.0055, 0.4976, 0.6684], ["O", 0.423, 0.9188, 0.8756], ["O", 0.7185, 0.7327, 0.4194], ["O", 0.7992, 0.141, 0.9529], ["Nb", 0.7615, 0.5643, 0.4781], ["O", 0.4785, 0.9336, 0.6607], ["Nb", 0.9529, 0.6628, 0.0907], ["Nb", 0.6664, 0.8805, 0.4086], ["O", 0.9362, 0.1284, 0.5643], ["O", 0.4943, 0.1262, 0.9443], ["O", 0.2412, 0.7669, 0.9113], ["O", 0.0389, 0.6084, 0.9657], ["O", 0.0603, 0.716, 0.7814], ["O", 0.7237, 0.9432, 0.0457], ["O", 0.5508, 0.5234, 0.1482], ["Nb", 0.5231, 0.0639, 0.8028], ["O", 0.4931, 0.5233, 0.9326], ["O", 0.3415, 0.6401, 0.1091], ["Nb", 0.3517, 0.8018, 0.431], ["O", 0.4483, 0.6919, 0.781], ["O", 0.5042, 0.8442, 0.4119], ["O", 0.4185, 0.1269, 0.4889], ["O", 0.2283, 0.5693, 0.7316], ["Nb", 0.2624, 0.3733, 0.3611], ["O", 0.072, 0.245, 0.7837], ["O", 0.9079, 0.0469, 0.7914], ["O", 0.638, 0.626, 0.6185], ["O", 0.8441, 0.2795, 0.7326], ["Nb", 0.3974, 0.4751, 0.0426], ["O", 0.312, 0.6178, 0.4066], ["O", 0.9362, 0.8214, 0.1527], ["O", 0.5076, 0.9898, 0.1321], ["Nb", 0.5301, 0.4512, 0.2941], ["O", 0.1885, 0.1627, 0.5829], ["O", 0.7407, 0.898, 0.2692], ["Nb", 0.1769, 0.6229, 0.8775], ["O", 0.2865, 0.0324, 0.0852], ["O", 0.2573, 0.495, 0.9558], ["Nd", 0.3844, 0.8405, 0.0603], ["O", 0.0001, 0.3282, 0.4036], ["O", 0.1187, 0.6841, 0.1736], ["O", 0.6292, 0.1665, 0.7398], ["O", 0.0604, 0.101, 0.9675], ["O", 0.8641, 0.6659, 0.5646], ["O", 0.916, 0.3205, 0.9743], ["Nb", 0.9396, 0.9604, 0.2403], ["O", 0.389, 0.1316, 0.7269], ["O", 0.99, 0.8732, 0.6383], ["O", 0.9504, 0.9349, 0.3998], ["O", 0.3025, 0.7891, 0.2754], ["O", 0.6729, 0.6153, 0.8537], ["Nb", 0.5281, 0.196, 0.3979], ["Nb", 0.5632, 0.5746, 0.7359], ["Nb", 0.6968, 0.2991, 0.6573], ["O", 0.6588, 0.9477, 0.817], ["O", 0.9543, 0.5375, 0.1815], ["O", 0.1472, 0.4776, 0.285], ["Nb", 0.6611, 0.0252, 0.1698], ["O", 0.6034, 0.4045, 0.7341], ["O", 0.63, 0.2349, 0.5194], ["Nb", 0.2469, 0.6242, 0.2392], ["O", 0.8336, 0.3341, 0.2037], ["Nb", 0.6422, 0.6015, 0.0107], ["O", 0.0502, 0.268, 0.17], ["O", 0.0825, 0.0188, 0.2048], ["Nb", 0.4094, 0.1563, 0.0938], ["O", 0.2445, 0.9366, 0.706], ["O", 0.794, 0.6448, 0.0566], ["Nb", 0.9404, 0.211, 0.8528], ["O", 0.611, 0.0591, 0.342], ["O", 0.9043, 0.8573, 0.9153], ["O", 0.6527, 0.1788, 0.1166], ["O", 0.4367, 0.1798, 0.245], ["O", 0.4509, 0.3214, 0.0568], ["O", 0.4268, 0.516, 0.6254], ["Nd", 0.0373, 0.308, 0.5967], ["O", 0.7641, 0.4218, 0.5652], ["O", 0.8571, 0.5087, 0.3719], ["O", 0.7424, 0.9541, 0.5343], ["Nb", 0.2865, 0.5664, 0.5788], ["Nd", 0.0686, 0.9192, 0.818], ["Nb", 0.3834, 0.8401, 0.7398], ["O", 0.605, 0.5449, 0.3956], ["O", 0.4298, 0.357, 0.4021], ["O", 0.1283, 0.6597, 0.5375], ["O", 0.5617, 0.7356, 0.0418], ["O", 0.344, 0.7387, 0.5854], ["O", 0.8442, 0.0798, 0.1972]]}, "run_times": ["r²SCAN and HSE06 on the channel's crystal in our DFT code (8 atoms): 8 s on 16 vCPUs (Intel Xeon).", "melt and quench of the insulator on the channel with PET-MAD, 10 runs (275 atoms): 1,355 to 1,868 s each on 16 vCPUs (AMD EPYC).", "r²SCAN relaxation of the stack in our DFT code, 10 runs (371 atoms): 282 to 1,020 s each on 16 vCPUs (AMD EPYC, Intel Xeon).", "melt, quench and vibrations of the glass with PET-MAD, on its energy's gradient, 6 runs (102 atoms): 2,807 to 4,243 s each on 4 vCPUs (AMD EPYC).", "r²SCAN relaxation of the glass in our DFT code, 6 runs (102 atoms): 261 to 881 s each on 16 vCPUs (AMD EPYC, Intel Xeon).", "levels of the glass in our DFT code, once with HSE06 and twice with dielectric-dependent PBE0, 6 runs (102 atoms): 268 to 531 s each on 16 vCPUs (AMD EPYC)."]}